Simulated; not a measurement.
{"formula": "Ag4HfTe4", "space_group": "I-42m", "property": "Raman spectrum", "method": {"name": "harmonic modes at Γ, from force constants by displacements in r²SCAN+rVV10, and Born charges and Raman tensors by perturbation theory in r²SCAN, with Placzek's formula for a powder's areas at 532 nm and 300 K, off resonance", "program": "The DFT code, with our own scripts for the modes, their symmetries and their areas", "known_error": "In our tests on 40 insulators, half of 110 measured Raman lines were met within 1.4%, and nine in ten within 7%; the line of largest area was the one that is measured strongest in 8 of 10 crystals (whose spectra we took from memory), and no efficiency was set against a measured one."}, "notes": ["Strongest means of largest area. Widths aren't calculated, and a narrow line may stand taller.", "Only a few kinds of bond are examined in naming a mode's motion, so it may also stretch others.", "Stability away from Γ wasn't calculated.", "The values leave out spin–orbit coupling.", "The remaining notes are on the crystal's structure and ground state.", "r²SCAN+rVV10 puts Cu's and Ag's filled d levels too high, so such a compound's gap is typically 0.6 to 1.1 eV too narrow, and can close.", "With spin–orbit coupling a gap in r²SCAN+rVV10 is usually too narrow, so it needn't be nearer the real one than the gap without."], "caution": "Some of these results are doubtful; see the notes after them.", "values": {"lines_allowed_by_symmetry": 15, "strongest_line_cm-1": 174, "strongest_line_percent_of_area": 34, "strongest_line_efficiency_1e-9_per_cm_per_sr": 4100, "total_efficiency_1e-9_per_cm_per_sr": 12000, "lines": [{"frequency_cm-1": 30, "symmetry": "E", "area_percent_of_strongest": null, "kinetic_energy_and_motion": "Ag 55%, Te 45%"}, {"frequency_cm-1": 53, "symmetry": "E", "area_percent_of_strongest": 18, "kinetic_energy_and_motion": "Ag 78%, Te 21%"}, {"frequency_cm-1": 65, "symmetry": "A1", "area_percent_of_strongest": 10, "kinetic_energy_and_motion": "Ag 71%, Te 29%"}, {"frequency_cm-1": 87, "symmetry": "E", "area_percent_of_strongest": 77, "kinetic_energy_and_motion": "Ag 54%, Te 24%, Hf 22%"}, {"frequency_cm-1": 90, "symmetry": "B2", "area_percent_of_strongest": 9, "kinetic_energy_and_motion": "Ag 49%, Hf 35%, Te 16%"}, {"frequency_cm-1": 97, "symmetry": "E", "area_percent_of_strongest": 6, "kinetic_energy_and_motion": "Ag 75%, Hf 23%"}, {"frequency_cm-1": 98, "symmetry": "B2", "area_percent_of_strongest": 16, "kinetic_energy_and_motion": "Ag 67%, Te 23%"}, {"frequency_cm-1": 116, "symmetry": "B1", "area_percent_of_strongest": 19, "kinetic_energy_and_motion": "Te 100%"}, {"frequency_cm-1": 130, "symmetry": "A1", "area_percent_of_strongest": 14, "kinetic_energy_and_motion": "Te 82%, Ag 18%"}, {"frequency_cm-1": 130, "symmetry": "B2", "area_percent_of_strongest": 4, "kinetic_energy_and_motion": "Te 60%, Ag 40%; stretches Ag–Te"}, {"frequency_cm-1": 135, "symmetry": "E", "area_percent_of_strongest": 2, "kinetic_energy_and_motion": "Te 53%, Ag 46%; stretches Ag–Te"}, {"frequency_cm-1": 141, "symmetry": "E", "area_percent_of_strongest": "<1", "kinetic_energy_and_motion": "Te 54%, Ag 46%; stretches Ag–Te"}, {"frequency_cm-1": 174, "symmetry": "A1", "area_percent_of_strongest": 100, "kinetic_energy_and_motion": "Te 90%; stretches Ag–Te"}, {"frequency_cm-1": 188, "symmetry": "B2", "area_percent_of_strongest": 5, "kinetic_energy_and_motion": "Te 56%, Hf 39%; stretches Hf–Te"}, {"frequency_cm-1": 189, "symmetry": "E", "area_percent_of_strongest": 10, "kinetic_energy_and_motion": "Te 56%, Hf 36%; stretches Hf–Te"}], "optical_modes_by_where_symmetry_allows_them": {"Raman": "3A1 + B1", "Raman and infrared": "4B2 + 7E", "neither Raman nor infrared": "2A2"}, "mean_electronic_permittivity": 7.85}, "structure": {"cell": {"a": 6.438, "c": 12.875}, "sites": [["Ag", "4c", 0, 0.5, 0], ["Ag", "4e", 0, 0, 0.2443], ["Hf", "2a", 0, 0, 0], ["Te", "8i", 0.2494, 0.2494, 0.1236]], "relaxed_in": "r²SCAN+rVV10", "starting_structure": "a calculated one from the Alexandria database"}, "ground_state": {"method": "r²SCAN+rVV10", "program": "dft", "energy_above_hull_meV_per_atom": 60, "magnetic_order": "none"}, "notes_on_the_results": {"notes": ["Its lines under 50 cm⁻¹ aren't counted among the strongest, in the shares or in the efficiencies. They lie close to the laser's own line, and their areas go nearly as the inverse square of an unsure frequency. As calculated, and in percent of the strongest line above 50 cm⁻¹, the area is under 1 at 30 cm⁻¹.", "The line at 87 cm⁻¹ is 77% as strong as the strongest, so the calculation's error could make them change places.", "In the vibration at 174 cm⁻¹, with the largest move of an atom taken as 0.1 Å, the first-order changes of length include −0.07 to +0.13 Å for Ag–Te (2.75 to 2.85 Å long, and changing most at 2.85) and −0.10 Å for Hf–Te (2.77 Å long).", "For the three strongest lines above 50 cm⁻¹, the sites with at least 15% of the kinetic energy are: Te (90%) in the A1 line at 174 cm⁻¹; Ag2 (32%), Te (24%), Ag1 (23%) and Hf (22%) in the E line at 87 cm⁻¹; Te (100%) in the B1 line at 116 cm⁻¹. An element's sites are numbered in the structure's order.", "With a least direct gap of only 2.01 eV in r²SCAN+rVV10, the Raman strengths are rough, and in our test a gap of 1.2 eV gave ZnO the wrong strongest line. They grow fast as a gap narrows, so any error in the gap shows in them, and a laser of 2.33 eV that is near the real gap, or above it, gives other strengths, by resonance.", "Polar modes are given at their transverse frequencies, with only the Raman area that is scattered within about 15 cm⁻¹ of those. Their longitudinal and oblique waves scatter at other frequencies, up to 195 cm⁻¹, and are left out of the lines, the total and the shares."]}, "run_times": {"this_property": ["r²SCAN+rVV10 finite-difference Γ-point phonons with their ground state (9 atoms, 75 k-points): 43 s on 16 vCPUs (AMD EPYC).", "r²SCAN DFPT permittivity and Born charges with their ground state (9 atoms, 75 k-points, further k-points of its own for the field's response): 28 s on 16 vCPUs (AMD EPYC).", "r²SCAN DFPT Raman tensors and χ⁽²⁾ with their ground state (9 atoms, 4×4×4 k-mesh, 6×6×6 k-mesh for the density and further k-points of its own for the field's response): 3.2 min on 16 vCPUs (Intel Xeon).", "Together these used 70 vCPU-minutes."]}}